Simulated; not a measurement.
{"material": "amorphous Hf₄₁Al₃₄Si₂₅ oxide", "family": "amorphous high-κ oxides", "design": {"base": "Hf", "second": "Al", "second_percent": 34, "third": "Si", "third_percent": 25, "fourth": null, "fourth_percent": 0, "nitrogen": 0}, "nominal_atomic_percent": {"Al": 12.01, "Hf": 14.49, "O": 64.66, "Si": 8.83}, "method": "One cell of this glass, which learned potentials quenched from the melt and DFT then relaxed. One cell's values scatter about the glass's. Springs kept the hot anions from pairing. So fast a quench leaves more disorder than a real glass has, and the composition may really crystallise or unmix. VASP then calculated the cells in r²SCAN+rVV10 at one k-point, without spin. A cell counts as relaxed if no force is over 0.15 eV/Å. A learned potential proposes how the ions follow a strain or a field, and directions in which it slides are pinned. That can leave one cell's modulus a fifth too high. The moduli are Voigt's averages, an upper bound. Neighbours are counted within 1.32 times the cation's usual distance to its three nearest anions, and their means are over the cations. The mean bond length averages each kind of bond's median. The formation energy is from the elements' crystals and molecules, whose runs had their own cutoff and k-meshes, with no correction. The electrons' responses are plain r²SCAN's. The spectrum is of independent electrons on a finer mesh, with the empty bands raised by HSE06's shift. Tauc's line is fitted where α is 30,000 to 200,000 per cm, and no gap is given where it ends well below the cells' lowest transitions. The index is at 633 nm, from ε∞ in a finite field, with that spectrum's dispersion.", "check_against_measurements": {"summary": "Against measurements on dense films and bulk glasses of oxides and oxynitrides, this method's mean error, and its root-mean-square error in a change, were: density 1% low and 5% (45 cases); Young's modulus 18% low and 21% (29 cases); index 1% high and 3% (34 cases); dielectric constant κ 3% low and 37% (76 cases); Tauc gap 13% low and 23% (31 cases, and 1 with no value). Over amorphous materials of all sorts, they were 1% high and 2% for 50 bond lengths, and 1% high and 13% for 53 coordination numbers. No formation energy or thermal conductivity was compared.", "properties": {"density": {"bar": "met", "least_change_taken_as_resolved": "12%"}, "Young's modulus": {"bar": "missed, with an error in a change of 21% (23% among films), against a bar of 11% and 64% for predicting no change", "least_change_taken_as_resolved": "26%"}, "refractive index": {"bar": "missed, with an error in a change of 4.1% among films, against a bar of 3.5% and 19% for predicting no change", "least_change_taken_as_resolved": "7%"}, "dielectric constant κ": {"bar": "missed, with an error in a change of 37% (45% among films), against a bar of 15% and 90% for predicting no change", "least_change_taken_as_resolved": "57%"}, "Tauc gap": {"bar": "missed, with an error in a change of 23%, against a bar of 9% and 39% for predicting no change", "least_change_taken_as_resolved": "26%"}, "mean bond length": {"bar": "missed, with an error in a change of 2.7% among films, against a bar of 2% and 22% for predicting no change", "least_change_taken_as_resolved": "4%"}, "mean coordination number": {"bar": "missed, with an error in a change of 13% (15% among films), against a bar of 10% and 69% for predicting no change", "least_change_taken_as_resolved": "17%"}}}, "atoms_in_the_cell": {"Al": 12, "Hf": 14, "O": 64, "Si": 9}, "density_g_per_cm3": 5.805, "youngs_modulus_gpa": 128.779, "mean_coordination": 5.343, "mean_bond_length_angstrom": 1.934, "formation_energy_ev_per_atom": -3.341, "bulk_modulus_gpa": 112.007, "shear_modulus_gpa": 49.213, "failures": [], "structure_from_the_learned_potential": {"cubic_cell_side_angstrom": 10.553, "positions_angstrom": {"Al": [[5.405, 4.01, 7.279], [1.613, 3.861, 3.224], [9.436, 3.297, 5.193], [3.128, 3.506, 0.308], [8.6, 9.031, 4.632], [4.52, 8.128, 6.111], [5.923, 0.983, 9.196], [8.679, 8.787, 1.208], [5.409, 10.022, 4.369], [0.974, 2.352, 9.891], [5.215, 6.634, 8.129], [7.964, 0.92, 3.4]], "Hf": [[4.268, 1.25, 6.711], [6.876, 3.218, 0.933], [4.645, 4.782, 2.415], [3.067, 0.052, 10.236], [5.806, 7.457, 1.05], [2.901, 4.91, 5.925], [2.515, 8.043, 1.119], [0.19, 0.4, 7.252], [0.671, 9.569, 3.096], [0.594, 5.033, 8.586], [8.265, 2.847, 8.475], [7.951, 6.224, 9.571], [10.31, 7.869, 6.647], [7.731, 5.807, 6.289]], "O": [[7.914, 7.245, 0.756], [8.522, 3.252, 1.976], [0.106, 7.418, 4.634], [10.057, 9.75, 5.382], [10.195, 5.837, 2.372], [8.363, 7.655, 5.676], [2.411, 2.999, 4.527], [5.826, 3.356, 3.16], [4.889, 8.188, 4.225], [6.27, 4.21, 5.607], [3.959, 5.523, 4.154], [5.904, 7.097, 6.539], [1.836, 9.963, 1.43], [3.955, 3.235, 6.489], [5.096, 0.624, 0.279], [9.136, 9.018, 2.948], [6.713, 9.268, 1.549], [2.716, 4.081, 1.927], [4.744, 10.508, 2.845], [1.196, 4.554, 6.784], [0.007, 8.132, 1.193], [5.551, 1.562, 5.074], [2.254, 8.106, 3.223], [2.634, 1.869, 0.205], [4.84, 3.73, 0.541], [0.09, 2.018, 5.716], [9.076, 1.227, 7.815], [10.186, 3.294, 9.006], [9.333, 6.156, 7.616], [9.267, 5.124, 4.757], [1.458, 9.147, 7.081], [1.518, 0.575, 3.903], [6.279, 5.589, 1.765], [7.231, 10.134, 4.364], [4.193, 0.566, 8.579], [2.119, 8.803, 9.642], [8.703, 9.741, 10.313], [1.988, 3.965, 9.602], [9.952, 5.973, 10.172], [9.537, 9.302, 7.886], [7.616, 7.908, 8.616], [4.231, 8.793, 0.471], [5.69, 6.664, 9.825], [0.007, 3.178, 3.455], [1.384, 5.308, 4.177], [1.205, 0.847, 8.96], [2.274, 1.067, 6.355], [0.31, 2.483, 0.943], [7.791, 4.271, 10.062], [3.072, 7.162, 5.539], [9.58, 0.909, 2.696], [7.214, 1.887, 10.043], [6.874, 1.232, 2.061], [8.569, 3.777, 6.693], [4.035, 6.861, 2.158], [1.293, 6.922, 7.983], [7.946, 2.384, 4.487], [4.646, 9.914, 5.963], [4.15, 5.316, 7.59], [6.693, 5.207, 7.972], [3.875, 7.986, 7.872], [1.685, 6.286, 0.642], [6.866, 10.306, 8.418], [5.951, 2.401, 7.897]], "Si": [[10.46, 5.964, 3.98], [0.113, 6.52, 0.969], [5.788, 0.077, 1.643], [3.567, 7.216, 3.892], [6.348, 2.9, 4.626], [2.272, 8.219, 8.151], [8.143, 9.425, 8.834], [1.571, 1.703, 5.035], [9.873, 2.434, 2.147]]}}, "structure_relaxed_by_dft": {"cubic_cell_side_angstrom": 10.545, "positions_angstrom": {"Al": [[5.392, 4.004, 7.272], [1.621, 3.856, 3.218], [9.428, 3.292, 5.195], [3.123, 3.527, 0.289], [8.591, 9.019, 4.637], [4.529, 8.122, 6.102], [5.902, 0.972, 9.207], [8.672, 8.793, 1.208], [5.41, 10.055, 4.385], [0.975, 2.358, 9.874], [5.216, 6.619, 8.118], [7.971, 0.918, 3.395]], "Hf": [[4.269, 1.247, 6.722], [6.869, 3.24, 0.94], [4.636, 4.79, 2.397], [3.044, 0.061, 10.246], [5.803, 7.467, 1.041], [2.893, 4.904, 5.911], [2.509, 8.042, 1.118], [0.199, 0.394, 7.245], [0.66, 9.553, 3.114], [0.563, 5.018, 8.55], [8.24, 2.821, 8.471], [7.936, 6.213, 9.576], [10.304, 7.848, 6.645], [7.723, 5.795, 6.284]], "O": [[7.905, 7.254, 0.76], [8.521, 3.254, 1.979], [0.104, 7.421, 4.621], [10.057, 9.741, 5.369], [10.162, 5.835, 2.366], [8.36, 7.643, 5.676], [2.41, 3.006, 4.533], [5.824, 3.371, 3.154], [4.888, 8.194, 4.225], [6.265, 4.2, 5.608], [3.956, 5.517, 4.149], [5.903, 7.08, 6.526], [1.836, 9.959, 1.439], [3.952, 3.228, 6.475], [5.077, 0.632, 0.291], [9.119, 9.008, 2.949], [6.714, 9.277, 1.539], [2.717, 4.075, 1.92], [4.741, 10.511, 2.854], [1.174, 4.534, 6.75], [0.016, 8.128, 1.2], [5.542, 1.551, 5.06], [2.252, 8.097, 3.226], [2.632, 1.89, 0.195], [4.835, 3.743, 0.523], [0.084, 2.01, 5.714], [9.069, 1.207, 7.82], [10.172, 3.278, 8.997], [9.336, 6.138, 7.606], [9.265, 5.118, 4.762], [1.456, 9.136, 7.076], [1.532, 0.563, 3.914], [6.285, 5.572, 1.726], [7.233, 10.133, 4.361], [4.179, 0.555, 8.582], [2.124, 8.782, 9.639], [8.722, 9.738, 10.299], [1.979, 3.976, 9.575], [9.944, 5.978, 10.156], [9.535, 9.287, 7.866], [7.628, 7.894, 8.605], [4.235, 8.793, 0.479], [5.684, 6.661, 9.815], [0.014, 3.172, 3.46], [1.389, 5.313, 4.156], [1.202, 0.836, 8.963], [2.272, 1.072, 6.365], [0.314, 2.496, 0.936], [7.802, 4.257, 10.044], [3.067, 7.158, 5.54], [9.589, 0.906, 2.695], [7.193, 1.884, 10.049], [6.869, 1.246, 2.069], [8.56, 3.765, 6.696], [4.043, 6.862, 2.157], [1.302, 6.901, 7.974], [7.943, 2.384, 4.48], [4.645, 9.909, 5.975], [4.139, 5.308, 7.579], [6.677, 5.2, 7.969], [3.88, 7.975, 7.861], [1.688, 6.27, 0.667], [6.853, 10.293, 8.424], [5.938, 2.392, 7.896]], "Si": [[10.45, 5.961, 3.969], [0.111, 6.513, 0.967], [5.782, 0.09, 1.65], [3.563, 7.214, 3.891], [6.344, 2.897, 4.616], [2.278, 8.204, 8.142], [8.145, 9.42, 8.822], [1.572, 1.703, 5.037], [9.874, 2.438, 2.146]]}}, "run_times": ["melt and quench on the learned potential PET-MAD-S 1.6 (with VASP's single points, to correct its pressure), 6 runs (99 to 102 atoms): 3,502 to 6,251 s each on 4 vCPUs (AMD EPYC, Intel Xeon).", "r²SCAN+rVV10 relaxation in VASP, 6 runs (99 to 102 atoms): 210 to 497 s each on 16 vCPUs (AMD EPYC, Intel Xeon).", "r²SCAN response to a field in VASP, 4 runs (99 to 102 atoms): 701 to 1,270 s each on 16 vCPUs (AMD EPYC, Intel Xeon).", "r²SCAN+rVV10 force constants in VASP, 4 runs (99 to 102 atoms): 442 to 720 s each on 16 vCPUs (AMD EPYC, Intel Xeon).", "r²SCAN+rVV10 elastic constants in VASP, 6 runs (99 to 102 atoms): 431 to 1,084 s each on 16 vCPUs (AMD EPYC, Intel Xeon).", "HSE06 levels in VASP, 4 runs (99 to 102 atoms): 83 to 154 s each on 16 vCPUs (AMD EPYC, Intel Xeon).", "r²SCAN optical spectrum in VASP, 4 runs (99 to 102 atoms): 572 to 637 s each on 16 vCPUs (AMD EPYC).", "r²SCAN response to a field in VASP (again, by damped steps, as the Born charges had missed their sum rule) (99 atoms): 1,523 s on 16 vCPUs (AMD EPYC)."]}